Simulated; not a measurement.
{"material": "amorphous Zr₀.₇Er₀.₃O₁.₈₅ on 4H-SiC", "family": "amorphous insulators on GaN and silicon carbide", "design": {"channel": "4H-SiC", "host": "Zr", "guest": "Er", "share": 0.3, "nitrogen": 0}, "what": "one periodic stack of amorphous Zr₀.₇Er₀.₃O₁.₈₅ and 4H-SiC(0001), with two interfaces", "formula": "Er10Zr23C120H24O73Si120", "method": "Quenched from the melt with the learned potential PET-MAD, and partly relaxed in r²SCAN (our DFT code) with the channel's inner planes held. The barriers use this stack's line-up, HSE06 edges for the channel, and dielectric-dependent PBE0 edges for the vibrating glass. The channel is two mirrored halves, whose backs are capped with hydrogen and face each other across a gap.", "check_against_measurements": {"summary": "Barriers for holes were compared with 18 photoemission values from three groups, mostly of simple oxides on GaN. A change of insulator within one group's values was 0.63 eV off, against 1.03 eV for predicting no change, but among the metal oxides alone it was hardly better than predicting no change. Barriers for electrons failed the same check (1.6 eV off, no better than no change), and oxynitrides, the interface's own dipole and the other properties are unchecked.", "properties": {"barrier for holes": {"bar": "missed, with an error in a change of 0.63 eV, where 0.5 was allowed and predicting no change gives 1.03", "least_change_taken_as_resolved": "0.65 eV"}}, "failed": {"barrier for electrons": "an error in a change of 1.63 eV, against a bar of 0.50 and 1.60 for predicting no change"}}, "known_limit": "Against 12 measured cases on GaN and SiC, ten of this method's conduction edges were within about 0.8 eV, as often high as low. MgO's was about 3 eV too low, and that of an oxide of Al and Ti 1.5 eV too high. So a change in the barrier for electrons between insulators was no better than predicting none. Where our DFT code holds a lanthanide's 4f shell in the core, it uses pslibrary's PAW files with an added f projector. That projector was set by agreement with VASP, so a repeat in VASP isn't wholly independent.", "caveats": ["The learned potential treated Er as Y. DFT has Er with its 4f shell in the core, so the edges leave out any 4f levels.", "By our own rule, a cell is partly crystallised if its cations' strongest Bragg peak is over half a perfect crystal's. Glassy ones have 0.15 to 0.4 of it, and some lie between.", "The hybrid's gaps of these glasses can miss those of real films by about 2 eV either way. Silica's is 9.9 eV against a measured 8.9 (Afanas'ev and Stesmans, 2000), and MgO's barriers on GaN are 2.3 eV for holes and 0.1 for electrons, against a measured 1.2 and 2.8 (Supardan and colleagues, 2019)."], "quench_ps": 13.8, "partly_crystallised": false, "strongest_bragg_peak_of_the_cations": 0.267, "barriers_ev": {"electrons": 0.194, "holes": 2.444}, "r2scan_gap_at_one_k_point_ev": 2.289, "largest_force_left_ev_angstrom": 0.045, "structure_from_learned_potential": {"lattice_angstrom": [[9.228, 5.328, 0.0], [-9.228, 5.328, 0.0], [0.0, 0.0, 44.428]], "sites_fractional": [["Si", 0.9967, 0.4974, 0.6168], ["Si", 0.1672, 0.8305, 0.6182], ["Si", 0.0074, 0.0085, 0.617], ["Si", 0.1698, 0.336, 0.6168], ["Si", 0.3333, 0.6666, 0.6165], ["Si", 0.3364, 0.1688, 0.6159], ["Si", 0.5017, 0.509, 0.6173], ["Si", 0.6769, 0.8383, 0.6172], ["Si", 0.5039, 0.9997, 0.6162], ["Si", 0.6674, 0.3347, 0.6173], ["Si", 0.832, 0.6654, 0.6181], ["Si", 0.8347, 0.1683, 0.6169], ["C", 0.1653, 0.6653, 0.6031], ["C", 0.3341, 0.9991, 0.6032], ["C", 0.1716, 0.1707, 0.6021], ["C", 0.3338, 0.502, 0.6023], ["C", 0.5043, 0.8329, 0.6032], ["C", 0.502, 0.3379, 0.6037], ["C", 0.6705, 0.6699, 0.6025], ["C", 0.8392, 0.0047, 0.6027], ["C", 0.6678, 0.1686, 0.6026], ["C", 0.8329, 0.5006, 0.6029], ["C", 0.0013, 0.8349, 0.6046], ["C", 0.0018, 0.3342, 0.6029], ["Si", 0.1661, 0.6664, 0.5604], ["Si", 0.333, 0.9995, 0.5604], ["Si", 0.1673, 0.1673, 0.5599], ["Si", 0.3333, 0.5003, 0.5601], ["Si", 0.5009, 0.833, 0.5604], ["Si", 0.5005, 0.3344, 0.5605], ["Si", 0.6674, 0.6672, 0.5603], ["Si", 0.8343, 0.0007, 0.5603], ["Si", 0.6668, 0.1672, 0.5602], ["Si", 0.833, 0.5002, 0.5604], ["Si", 1.0, 0.8334, 0.561], ["Si", 0.0004, 0.3335, 0.5603], ["C", 0.1667, 0.5, 0.5461], ["C", 0.3333, 0.8333, 0.5461], ["C", 0.1667, 1.0, 0.5461], ["C", 0.3333, 0.3333, 0.5461], ["C", 0.5, 0.6667, 0.5461], ["C", 0.5, 0.1667, 0.5461], ["C", 0.6667, 0.5, 0.5461], ["C", 0.8333, 0.8333, 0.5461], ["C", 0.6667, 1.0, 0.5461], ["C", 0.8333, 0.3333, 0.5461], ["C", 0.0, 0.6667, 0.5461], ["C", 0.0, 0.1667, 0.5461], ["Si", 0.1667, 0.5, 0.5035], ["Si", 0.3333, 0.8333, 0.5035], ["Si", 0.1667, 1.0, 0.5035], ["Si", 0.3333, 0.3333, 0.5035], ["Si", 0.5, 0.6667, 0.5035], ["Si", 0.5, 0.1667, 0.5035], ["Si", 0.6667, 0.5, 0.5035], ["Si", 0.8333, 0.8333, 0.5035], ["Si", 0.6667, 1.0, 0.5035], ["Si", 0.8333, 0.3333, 0.5035], ["Si", 0.0, 0.6667, 0.5035], ["Si", 0.0, 0.1667, 0.5035], ["C", 0.1667, 0.6667, 0.4893], ["C", 0.3333, 0.0, 0.4893], ["C", 0.1667, 0.1667, 0.4893], ["C", 0.3333, 0.5, 0.4893], ["C", 0.5, 0.8333, 0.4893], ["C", 0.5, 0.3333, 0.4893], ["C", 0.6667, 0.6667, 0.4893], ["C", 0.8333, 0.0, 0.4893], ["C", 0.6667, 0.1667, 0.4893], ["C", 0.8333, 0.5, 0.4893], ["C", 0.0, 0.8333, 0.4893], ["C", 0.0, 0.3333, 0.4893], ["Si", 0.1667, 0.6667, 0.4468], ["Si", 0.3333, 0.0, 0.4468], ["Si", 0.1667, 0.1667, 0.4468], ["Si", 0.3333, 0.5, 0.4468], ["Si", 0.5, 0.8333, 0.4468], ["Si", 0.5, 0.3333, 0.4468], ["Si", 0.6667, 0.6667, 0.4468], ["Si", 0.8333, 0.0, 0.4468], ["Si", 0.6667, 0.1667, 0.4468], ["Si", 0.8333, 0.5, 0.4468], ["Si", 0.0, 0.8333, 0.4468], ["Si", 0.0, 0.3333, 0.4468], ["C", 1.0, 0.5, 0.4328], ["C", 0.1667, 0.8333, 0.4328], ["C", 0.0, 0.0, 0.4328], ["C", 0.1667, 0.3333, 0.4328], ["C", 0.3333, 0.6667, 0.4328], ["C", 0.3333, 0.1667, 0.4328], ["C", 0.5, 0.5, 0.4328], ["C", 0.6667, 0.8333, 0.4328], ["C", 0.5, 1.0, 0.4328], ["C", 0.6667, 0.3333, 0.4328], ["C", 0.8333, 0.6667, 0.4328], ["C", 0.8333, 0.1667, 0.4328], ["Si", 1.0, 0.5, 0.3901], ["Si", 0.1667, 0.8333, 0.3901], ["Si", 0.0, 0.0, 0.3901], ["Si", 0.1667, 0.3333, 0.3901], ["Si", 0.3333, 0.6667, 0.3901], ["Si", 0.3333, 0.1667, 0.3901], ["Si", 0.5, 0.5, 0.3901], ["Si", 0.6667, 0.8333, 0.3901], ["Si", 0.5, 1.0, 0.3901], ["Si", 0.6667, 0.3333, 0.3901], ["Si", 0.8333, 0.6667, 0.3901], ["Si", 0.8333, 0.1667, 0.3901], ["C", 0.1667, 0.6667, 0.3759], ["C", 0.3333, 0.0, 0.3759], ["C", 0.1667, 0.1667, 0.3759], ["C", 0.3333, 0.5, 0.3759], ["C", 0.5, 0.8333, 0.3759], ["C", 0.5, 0.3333, 0.3759], ["C", 0.6667, 0.6667, 0.3759], ["C", 0.8333, 0.0, 0.3759], ["C", 0.6667, 0.1667, 0.3759], ["C", 0.8333, 0.5, 0.3759], ["C", 0.0, 0.8333, 0.3759], ["C", 0.0, 0.3333, 0.3759], ["H", 0.1667, 0.6667, 0.3519], ["H", 0.3333, 0.0, 0.3519], ["H", 0.1667, 0.1667, 0.3519], ["H", 0.3333, 0.5, 0.3519], ["H", 0.5, 0.8333, 0.3519], ["H", 0.5, 0.3333, 0.3519], ["H", 0.6667, 0.6667, 0.3519], ["H", 0.8333, 0.0, 0.3519], ["H", 0.6667, 0.1667, 0.3519], ["H", 0.8333, 0.5, 0.3519], ["H", 0.0, 0.8333, 0.3519], ["H", 0.0, 0.3333, 0.3519], ["Si", 0.9959, 0.4975, 0.0012], ["Si", 0.164, 0.8315, 0.9995], ["Si", 0.0003, 0.0016, 0.0003], ["Si", 0.1674, 0.3352, 0.0011], ["Si", 0.333, 0.6698, 0.9994], ["Si", 0.3345, 0.1692, 0.0003], ["Si", 0.4964, 0.4983, 0.9977], ["Si", 0.6701, 0.8375, 0.9988], ["Si", 0.5003, 0.003, 0.999], ["Si", 0.6673, 0.3339, 1.0], ["Si", 0.8327, 0.6658, 0.9985], ["Si", 0.8342, 0.1682, 0.0012], ["C", 0.1648, 0.6661, 0.0139], ["C", 0.332, 0.0003, 0.0136], ["C", 0.1681, 0.1687, 0.0141], ["C", 0.3338, 0.5025, 0.0137], ["C", 0.501, 0.8357, 0.0127], ["C", 0.5002, 0.3349, 0.0135], ["C", 0.6645, 0.6666, 0.0125], ["C", 0.8338, 0.0013, 0.0146], ["C", 0.6663, 0.1668, 0.0143], ["C", 0.8323, 0.5006, 0.0144], ["C", 0.9991, 0.8334, 0.0135], ["C", 0.0008, 0.3338, 0.015], ["Si", 0.1663, 0.6667, 0.0566], ["Si", 0.3331, 0.0001, 0.0564], ["Si", 0.167, 0.167, 0.0568], ["Si", 0.3339, 0.5008, 0.0564], ["Si", 0.5004, 0.8338, 0.056], ["Si", 0.5002, 0.334, 0.0563], ["Si", 0.666, 0.6664, 0.0557], ["Si", 0.833, 0.9997, 0.0568], ["Si", 0.6663, 0.1664, 0.0566], ["Si", 0.833, 0.5003, 0.0567], ["Si", 0.9996, 0.833, 0.0563], ["Si", 0.0002, 0.3334, 0.0572], ["C", 0.1667, 0.5, 0.0707], ["C", 0.3333, 0.8333, 0.0707], ["C", 0.1667, 1.0, 0.0707], ["C", 0.3333, 0.3333, 0.0707], ["C", 0.5, 0.6667, 0.0707], ["C", 0.5, 0.1667, 0.0707], ["C", 0.6667, 0.5, 0.0707], ["C", 0.8333, 0.8333, 0.0707], ["C", 0.6667, 1.0, 0.0707], ["C", 0.8333, 0.3333, 0.0707], ["C", 0.0, 0.6667, 0.0707], ["C", 0.0, 0.1667, 0.0707], ["Si", 0.1667, 0.5, 0.1133], ["Si", 0.3333, 0.8333, 0.1133], ["Si", 0.1667, 1.0, 0.1133], ["Si", 0.3333, 0.3333, 0.1133], ["Si", 0.5, 0.6667, 0.1133], ["Si", 0.5, 0.1667, 0.1133], ["Si", 0.6667, 0.5, 0.1133], ["Si", 0.8333, 0.8333, 0.1133], ["Si", 0.6667, 1.0, 0.1133], ["Si", 0.8333, 0.3333, 0.1133], ["Si", 0.0, 0.6667, 0.1133], ["Si", 0.0, 0.1667, 0.1133], ["C", 0.1667, 0.6667, 0.1275], ["C", 0.3333, 0.0, 0.1275], ["C", 0.1667, 0.1667, 0.1275], ["C", 0.3333, 0.5, 0.1275], ["C", 0.5, 0.8333, 0.1275], ["C", 0.5, 0.3333, 0.1275], ["C", 0.6667, 0.6667, 0.1275], ["C", 0.8333, 0.0, 0.1275], ["C", 0.6667, 0.1667, 0.1275], ["C", 0.8333, 0.5, 0.1275], ["C", 0.0, 0.8333, 0.1275], ["C", 0.0, 0.3333, 0.1275], ["Si", 0.1667, 0.6667, 0.17], ["Si", 0.3333, 0.0, 0.17], ["Si", 0.1667, 0.1667, 0.17], ["Si", 0.3333, 0.5, 0.17], ["Si", 0.5, 0.8333, 0.17], ["Si", 0.5, 0.3333, 0.17], ["Si", 0.6667, 0.6667, 0.17], ["Si", 0.8333, 0.0, 0.17], ["Si", 0.6667, 0.1667, 0.17], ["Si", 0.8333, 0.5, 0.17], ["Si", 0.0, 0.8333, 0.17], ["Si", 0.0, 0.3333, 0.17], ["C", 1.0, 0.5, 0.1841], ["C", 0.1667, 0.8333, 0.1841], ["C", 0.0, 0.0, 0.1841], ["C", 0.1667, 0.3333, 0.1841], ["C", 0.3333, 0.6667, 0.1841], ["C", 0.3333, 0.1667, 0.1841], ["C", 0.5, 0.5, 0.1841], ["C", 0.6667, 0.8333, 0.1841], ["C", 0.5, 1.0, 0.1841], ["C", 0.6667, 0.3333, 0.1841], ["C", 0.8333, 0.6667, 0.1841], ["C", 0.8333, 0.1667, 0.1841], ["Si", 1.0, 0.5, 0.2267], ["Si", 0.1667, 0.8333, 0.2267], ["Si", 0.0, 0.0, 0.2267], ["Si", 0.1667, 0.3333, 0.2267], ["Si", 0.3333, 0.6667, 0.2267], ["Si", 0.3333, 0.1667, 0.2267], ["Si", 0.5, 0.5, 0.2267], ["Si", 0.6667, 0.8333, 0.2267], ["Si", 0.5, 1.0, 0.2267], ["Si", 0.6667, 0.3333, 0.2267], ["Si", 0.8333, 0.6667, 0.2267], ["Si", 0.8333, 0.1667, 0.2267], ["C", 0.1667, 0.6667, 0.2409], ["C", 0.3333, 0.0, 0.2409], ["C", 0.1667, 0.1667, 0.2409], ["C", 0.3333, 0.5, 0.2409], ["C", 0.5, 0.8333, 0.2409], ["C", 0.5, 0.3333, 0.2409], ["C", 0.6667, 0.6667, 0.2409], ["C", 0.8333, 0.0, 0.2409], ["C", 0.6667, 0.1667, 0.2409], ["C", 0.8333, 0.5, 0.2409], ["C", 0.0, 0.8333, 0.2409], ["C", 0.0, 0.3333, 0.2409], ["H", 0.1667, 0.6667, 0.265], ["H", 0.3333, 0.0, 0.265], ["H", 0.1667, 0.1667, 0.265], ["H", 0.3333, 0.5, 0.265], ["H", 0.5, 0.8333, 0.265], ["H", 0.5, 0.3333, 0.265], ["H", 0.6667, 0.6667, 0.265], ["H", 0.8333, 0.0, 0.265], ["H", 0.6667, 0.1667, 0.265], ["H", 0.8333, 0.5, 0.265], ["H", 0.0, 0.8333, 0.265], ["H", 0.0, 0.3333, 0.265], ["O", 0.0002, 0.0141, 0.9638], ["O", 0.7418, 0.0076, 0.8564], ["Zr", 0.7346, 0.8078, 0.8628], ["O", 0.1696, 0.0012, 0.7019], ["O", 0.7179, 0.4881, 0.7813], ["O", 0.027, 0.7044, 0.784], ["Zr", 0.3314, 0.4069, 0.7427], ["O", 0.0499, 0.1833, 0.9124], ["Zr", 0.8691, 0.0329, 0.9343], ["O", 0.7722, 0.7618, 0.7862], ["O", 0.2013, 0.4945, 0.8448], ["O", 0.9986, 0.4291, 0.908], ["O", 0.6697, 0.289, 0.8359], ["Zr", 0.8205, 0.3102, 0.6834], ["O", 0.9563, 0.2709, 0.8261], ["O", 0.4427, 0.3583, 0.7717], ["O", 0.3282, 0.6632, 0.6535], ["O", 0.3976, 0.9924, 0.8959], ["O", 0.806, 0.6422, 0.8439], ["O", 0.1565, 0.3264, 0.7806], ["O", 0.3187, 0.6663, 0.9623], ["O", 0.8123, 0.8668, 0.9056], ["O", 0.676, 0.3306, 0.9636], ["Zr", 0.1114, 0.4608, 0.8036], ["Er", 0.7269, 0.1208, 0.8164], ["O", 0.8901, 0.0059, 0.7206], ["O", 0.5733, 0.869, 0.7434], ["O", 0.5252, 0.7721, 0.8871], ["O", 0.688, 0.8513, 0.9616], ["O", 0.4877, 0.1486, 0.7093], ["Zr", 0.2681, 0.2655, 0.9264], ["O", 0.7895, 0.4562, 0.7125], ["O", 0.3832, 0.8591, 0.7074], ["Er", 0.2823, 0.0998, 0.865], ["O", 0.0815, 0.9842, 0.7856], ["O", 0.3332, 0.1707, 0.9624], ["O", 0.396, 0.3547, 0.7048], ["O", 0.0262, 0.0304, 0.654], ["O", 0.1747, 0.823, 0.6556], ["Er", 0.1525, 0.6009, 0.6877], ["O", 0.9818, 0.4852, 0.6539], ["O", 0.4072, 0.3159, 0.8887], ["O", 0.9522, 0.4022, 0.7684], ["O", 0.7192, 0.3873, 0.9014], ["Zr", 0.5527, 0.0556, 0.738], ["Zr", 0.5387, 0.2777, 0.7998], ["Zr", 0.6629, 0.4443, 0.8651], ["Zr", 0.0418, 0.1204, 0.8088], ["O", 0.3219, 0.5787, 0.717], ["Zr", 0.5671, 0.9686, 0.8828], ["O", 0.7379, 0.1181, 0.9106], ["O", 0.5086, 0.4203, 0.8307], ["O", 0.6724, 0.3399, 0.6547], ["Er", 0.5148, 0.7538, 0.6838], ["O", 0.1732, 0.3436, 0.9632], ["O", 0.2083, 0.0641, 0.912], ["O", 0.8286, 0.6596, 0.9623], ["O", 0.5063, 0.5325, 0.6534], ["Er", 0.4074, 0.5292, 0.8659], ["O", 0.9193, 0.9369, 0.8354], ["O", 0.2646, 0.4503, 0.9064], ["O", 0.3523, 0.9233, 0.7653], ["O", 0.8588, 0.0796, 0.7789], ["O", 0.8405, 0.1749, 0.9641], ["Zr", 0.8041, 0.3183, 0.9327], ["O", 0.6156, 0.1622, 0.7776], ["Zr", 0.9592, 0.7856, 0.8158], ["O", 0.4449, 0.6033, 0.7682], ["O", 0.364, 0.1029, 0.8163], ["Zr", 0.5816, 0.5819, 0.7969], ["Er", 0.1328, 0.89, 0.7462], ["O", 0.664, 0.703, 0.7095], ["Zr", 0.7581, 0.8441, 0.7461], ["O", 0.4836, 0.4889, 0.9607], ["Er", 0.0435, 0.3049, 0.8733], ["Zr", 0.317, 0.8885, 0.8126], ["Zr", 0.3413, 0.7231, 0.7502], ["Er", 0.6232, 0.4805, 0.6862], ["O", 0.8288, 0.1759, 0.6534], ["O", 0.5654, 0.6923, 0.8319], ["O", 0.8233, 0.6594, 0.6553], ["Zr", 0.3193, 0.9916, 0.9383], ["O", 0.9083, 0.7553, 0.7325], ["O", 0.1606, 0.2013, 0.8461], ["O", 0.3357, 0.1629, 0.6537], ["O", 0.5013, 0.9942, 0.653], ["O", 0.4922, 0.9524, 0.8364], ["Er", 0.6685, 0.6615, 0.9351], ["Zr", 0.1648, 0.5026, 0.9389], ["O", 0.1399, 0.2425, 0.7252], ["O", 0.9882, 0.4775, 0.964], ["Zr", 0.3493, 0.9975, 0.6796], ["O", 0.755, 0.1635, 0.7201], ["O", 0.1695, 0.8314, 0.9623], ["Zr", 0.1999, 0.2027, 0.6834], ["O", 0.1294, 0.676, 0.7332], ["O", 0.1523, 0.8563, 0.8393], ["O", 0.4891, 0.009, 0.9622], ["O", 0.0052, 0.3797, 0.7069], ["Er", 0.8983, 0.8492, 0.6845], ["O", 0.6269, 0.5964, 0.8864], ["Zr", 0.8883, 0.5482, 0.7525], ["O", 0.1768, 0.3304, 0.6538], ["O", 0.6989, 0.8487, 0.6539], ["O", 0.2609, 0.676, 0.794], ["Zr", 0.9504, 0.2233, 0.7412]]}, "structure_after_r2scan": {"lattice_angstrom": [[9.228, 5.328, 0.0], [-9.228, 5.328, 0.0], [0.0, 0.0, 44.428]], "sites_fractional": [["Si", 0.996, 0.496, 0.617], ["Si", 0.1655, 0.8285, 0.618], ["Si", 0.005, 0.0059, 0.6172], ["Si", 0.1686, 0.3337, 0.617], ["Si", 0.3312, 0.6648, 0.6165], ["Si", 0.3349, 0.166, 0.6162], ["Si", 0.5003, 0.5078, 0.6174], ["Si", 0.6745, 0.8368, 0.6175], ["Si", 0.5022, 0.9993, 0.616], ["Si", 0.6663, 0.3335, 0.6173], ["Si", 0.8305, 0.6642, 0.6183], ["Si", 0.8332, 0.1668, 0.6168], ["C", 0.1639, 0.6637, 0.6031], ["C", 0.3326, 0.9976, 0.603], ["C", 0.1701, 0.1684, 0.6024], ["C", 0.3325, 0.5003, 0.6025], ["C", 0.5024, 0.832, 0.6034], ["C", 0.5005, 0.3364, 0.6041], ["C", 0.6689, 0.6686, 0.6026], ["C", 0.8372, 0.0029, 0.6029], ["C", 0.6667, 0.1676, 0.6026], ["C", 0.8323, 0.4996, 0.6031], ["C", 0.9999, 0.8334, 0.6047], ["C", 0.001, 0.3328, 0.6031], ["Si", 0.1658, 0.6659, 0.5604], ["Si", 0.3327, 0.9992, 0.5603], ["Si", 0.1671, 0.1669, 0.5601], ["Si", 0.3331, 0.4999, 0.5602], ["Si", 0.5007, 0.8327, 0.5605], ["Si", 0.5002, 0.3342, 0.5607], ["Si", 0.6672, 0.667, 0.5604], ["Si", 0.834, 0.0004, 0.5603], ["Si", 0.6667, 0.1671, 0.5602], ["Si", 0.833, 0.5, 0.5605], ["Si", 0.9997, 0.8331, 0.561], ["Si", 0.0004, 0.3333, 0.5604], ["C", 0.1667, 0.5, 0.5461], ["C", 0.3333, 0.8333, 0.5461], ["C", 0.1667, 1.0, 0.5461], ["C", 0.3333, 0.3333, 0.5461], ["C", 0.5, 0.6667, 0.5461], ["C", 0.5, 0.1667, 0.5461], ["C", 0.6667, 0.5, 0.5461], ["C", 0.8333, 0.8333, 0.5461], ["C", 0.6667, 1.0, 0.5461], ["C", 0.8333, 0.3333, 0.5461], ["C", 0.0, 0.6667, 0.5461], ["C", 0.0, 0.1667, 0.5461], ["Si", 0.1667, 0.5, 0.5035], ["Si", 0.3333, 0.8333, 0.5035], ["Si", 0.1667, 1.0, 0.5035], ["Si", 0.3333, 0.3333, 0.5035], ["Si", 0.5, 0.6667, 0.5035], ["Si", 0.5, 0.1667, 0.5035], ["Si", 0.6667, 0.5, 0.5035], ["Si", 0.8333, 0.8333, 0.5035], ["Si", 0.6667, 1.0, 0.5035], ["Si", 0.8333, 0.3333, 0.5035], ["Si", 0.0, 0.6667, 0.5035], ["Si", 0.0, 0.1667, 0.5035], ["C", 0.1667, 0.6667, 0.4893], ["C", 0.3333, 0.0, 0.4893], ["C", 0.1667, 0.1667, 0.4893], ["C", 0.3333, 0.5, 0.4893], ["C", 0.5, 0.8333, 0.4893], ["C", 0.5, 0.3333, 0.4893], ["C", 0.6667, 0.6667, 0.4893], ["C", 0.8333, 0.0, 0.4893], ["C", 0.6667, 0.1667, 0.4893], ["C", 0.8333, 0.5, 0.4893], ["C", 0.0, 0.8333, 0.4893], ["C", 0.0, 0.3333, 0.4893], ["Si", 0.1667, 0.6667, 0.4468], ["Si", 0.3333, 0.0, 0.4468], ["Si", 0.1667, 0.1667, 0.4468], ["Si", 0.3333, 0.5, 0.4468], ["Si", 0.5, 0.8333, 0.4468], ["Si", 0.5, 0.3333, 0.4468], ["Si", 0.6667, 0.6667, 0.4468], ["Si", 0.8333, 0.0, 0.4468], ["Si", 0.6667, 0.1667, 0.4468], ["Si", 0.8333, 0.5, 0.4468], ["Si", 0.0, 0.8333, 0.4468], ["Si", 0.0, 0.3333, 0.4468], ["C", 1.0, 0.5, 0.4328], ["C", 0.1667, 0.8333, 0.4328], ["C", 0.0, 0.0, 0.4328], ["C", 0.1667, 0.3333, 0.4328], ["C", 0.3333, 0.6667, 0.4328], ["C", 0.3333, 0.1667, 0.4328], ["C", 0.5, 0.5, 0.4328], ["C", 0.6667, 0.8333, 0.4328], ["C", 0.5, 1.0, 0.4328], ["C", 0.6667, 0.3333, 0.4328], ["C", 0.8333, 0.6667, 0.4328], ["C", 0.8333, 0.1667, 0.4328], ["Si", 1.0, 0.5, 0.3901], ["Si", 0.1667, 0.8333, 0.3901], ["Si", 0.0, 0.0, 0.3901], ["Si", 0.1667, 0.3333, 0.3901], ["Si", 0.3333, 0.6667, 0.3901], ["Si", 0.3333, 0.1667, 0.3901], ["Si", 0.5, 0.5, 0.3901], ["Si", 0.6667, 0.8333, 0.3901], ["Si", 0.5, 1.0, 0.3901], ["Si", 0.6667, 0.3333, 0.3901], ["Si", 0.8333, 0.6667, 0.3901], ["Si", 0.8333, 0.1667, 0.3901], ["C", 0.1667, 0.6667, 0.3759], ["C", 0.3333, 0.0, 0.3759], ["C", 0.1667, 0.1667, 0.3759], ["C", 0.3333, 0.5, 0.3759], ["C", 0.5, 0.8333, 0.3759], ["C", 0.5, 0.3333, 0.3759], ["C", 0.6667, 0.6667, 0.3759], ["C", 0.8333, 0.0, 0.3759], ["C", 0.6667, 0.1667, 0.3759], ["C", 0.8333, 0.5, 0.3759], ["C", 0.0, 0.8333, 0.3759], ["C", 0.0, 0.3333, 0.3759], ["H", 0.1667, 0.6667, 0.3519], ["H", 0.3333, 0.0, 0.3519], ["H", 0.1667, 0.1667, 0.3519], ["H", 0.3333, 0.5, 0.3519], ["H", 0.5, 0.8333, 0.3519], ["H", 0.5, 0.3333, 0.3519], ["H", 0.6667, 0.6667, 0.3519], ["H", 0.8333, 0.0, 0.3519], ["H", 0.6667, 0.1667, 0.3519], ["H", 0.8333, 0.5, 0.3519], ["H", 0.0, 0.8333, 0.3519], ["H", 0.0, 0.3333, 0.3519], ["Si", 0.995, 0.4959, 0.0008], ["Si", 0.1634, 0.8304, 0.9997], ["Si", 0.9998, 0.0008, 0.0001], ["Si", 0.1666, 0.3336, 0.001], ["Si", 0.3311, 0.6669, 0.9993], ["Si", 0.3335, 0.1673, 0.0001], ["Si", 0.4964, 0.498, 0.9982], ["Si", 0.6686, 0.8341, 0.9989], ["Si", 0.4993, 0.0014, 0.9991], ["Si", 0.6671, 0.3328, 0.9997], ["Si", 0.8316, 0.6646, 0.9985], ["Si", 0.833, 0.166, 0.0011], ["C", 0.1638, 0.6646, 0.0137], ["C", 0.3314, 0.9992, 0.0137], ["C", 0.1675, 0.1675, 0.0139], ["C", 0.3326, 0.5009, 0.0138], ["C", 0.4999, 0.8336, 0.0124], ["C", 0.4997, 0.3333, 0.0132], ["C", 0.6644, 0.6654, 0.013], ["C", 0.8328, 0.9995, 0.0144], ["C", 0.6658, 0.1657, 0.0141], ["C", 0.8319, 0.4996, 0.0142], ["C", 0.9985, 0.8326, 0.0133], ["C", 0.9998, 0.3321, 0.0147], ["Si", 0.1659, 0.6662, 0.0565], ["Si", 0.3329, 0.9999, 0.0564], ["Si", 0.1669, 0.1668, 0.0567], ["Si", 0.3336, 0.5005, 0.0564], ["Si", 0.5001, 0.8333, 0.0559], ["Si", 0.5001, 0.3335, 0.0562], ["Si", 0.666, 0.6663, 0.0559], ["Si", 0.8329, 0.9994, 0.0567], ["Si", 0.6662, 0.1662, 0.0565], ["Si", 0.833, 0.5001, 0.0565], ["Si", 0.9995, 0.8329, 0.0562], ["Si", 0.0, 0.3331, 0.057], ["C", 0.1667, 0.5, 0.0707], ["C", 0.3333, 0.8333, 0.0707], ["C", 0.1667, 1.0, 0.0707], ["C", 0.3333, 0.3333, 0.0707], ["C", 0.5, 0.6667, 0.0707], ["C", 0.5, 0.1667, 0.0707], ["C", 0.6667, 0.5, 0.0707], ["C", 0.8333, 0.8333, 0.0707], ["C", 0.6667, 1.0, 0.0707], ["C", 0.8333, 0.3333, 0.0707], ["C", 0.0, 0.6667, 0.0707], ["C", 0.0, 0.1667, 0.0707], ["Si", 0.1667, 0.5, 0.1133], ["Si", 0.3333, 0.8333, 0.1133], ["Si", 0.1667, 1.0, 0.1133], ["Si", 0.3333, 0.3333, 0.1133], ["Si", 0.5, 0.6667, 0.1133], ["Si", 0.5, 0.1667, 0.1133], ["Si", 0.6667, 0.5, 0.1133], ["Si", 0.8333, 0.8333, 0.1133], ["Si", 0.6667, 1.0, 0.1133], ["Si", 0.8333, 0.3333, 0.1133], ["Si", 0.0, 0.6667, 0.1133], ["Si", 0.0, 0.1667, 0.1133], ["C", 0.1667, 0.6667, 0.1275], ["C", 0.3333, 0.0, 0.1275], ["C", 0.1667, 0.1667, 0.1275], ["C", 0.3333, 0.5, 0.1275], ["C", 0.5, 0.8333, 0.1275], ["C", 0.5, 0.3333, 0.1275], ["C", 0.6667, 0.6667, 0.1275], ["C", 0.8333, 0.0, 0.1275], ["C", 0.6667, 0.1667, 0.1275], ["C", 0.8333, 0.5, 0.1275], ["C", 0.0, 0.8333, 0.1275], ["C", 0.0, 0.3333, 0.1275], ["Si", 0.1667, 0.6667, 0.17], ["Si", 0.3333, 0.0, 0.17], ["Si", 0.1667, 0.1667, 0.17], ["Si", 0.3333, 0.5, 0.17], ["Si", 0.5, 0.8333, 0.17], ["Si", 0.5, 0.3333, 0.17], ["Si", 0.6667, 0.6667, 0.17], ["Si", 0.8333, 0.0, 0.17], ["Si", 0.6667, 0.1667, 0.17], ["Si", 0.8333, 0.5, 0.17], ["Si", 0.0, 0.8333, 0.17], ["Si", 0.0, 0.3333, 0.17], ["C", 1.0, 0.5, 0.1841], ["C", 0.1667, 0.8333, 0.1841], ["C", 0.0, 0.0, 0.1841], ["C", 0.1667, 0.3333, 0.1841], ["C", 0.3333, 0.6667, 0.1841], ["C", 0.3333, 0.1667, 0.1841], ["C", 0.5, 0.5, 0.1841], ["C", 0.6667, 0.8333, 0.1841], ["C", 0.5, 1.0, 0.1841], ["C", 0.6667, 0.3333, 0.1841], ["C", 0.8333, 0.6667, 0.1841], ["C", 0.8333, 0.1667, 0.1841], ["Si", 1.0, 0.5, 0.2267], ["Si", 0.1667, 0.8333, 0.2267], ["Si", 0.0, 0.0, 0.2267], ["Si", 0.1667, 0.3333, 0.2267], ["Si", 0.3333, 0.6667, 0.2267], ["Si", 0.3333, 0.1667, 0.2267], ["Si", 0.5, 0.5, 0.2267], ["Si", 0.6667, 0.8333, 0.2267], ["Si", 0.5, 1.0, 0.2267], ["Si", 0.6667, 0.3333, 0.2267], ["Si", 0.8333, 0.6667, 0.2267], ["Si", 0.8333, 0.1667, 0.2267], ["C", 0.1667, 0.6667, 0.2409], ["C", 0.3333, 0.0, 0.2409], ["C", 0.1667, 0.1667, 0.2409], ["C", 0.3333, 0.5, 0.2409], ["C", 0.5, 0.8333, 0.2409], ["C", 0.5, 0.3333, 0.2409], ["C", 0.6667, 0.6667, 0.2409], ["C", 0.8333, 0.0, 0.2409], ["C", 0.6667, 0.1667, 0.2409], ["C", 0.8333, 0.5, 0.2409], ["C", 0.0, 0.8333, 0.2409], ["C", 0.0, 0.3333, 0.2409], ["H", 0.1667, 0.6667, 0.265], ["H", 0.3333, 0.0, 0.265], ["H", 0.1667, 0.1667, 0.265], ["H", 0.3333, 0.5, 0.265], ["H", 0.5, 0.8333, 0.265], ["H", 0.5, 0.3333, 0.265], ["H", 0.6667, 0.6667, 0.265], ["H", 0.8333, 0.0, 0.265], ["H", 0.6667, 0.1667, 0.265], ["H", 0.8333, 0.5, 0.265], ["H", 0.0, 0.8333, 0.265], ["H", 0.0, 0.3333, 0.265], ["O", 0.0008, 0.0153, 0.9636], ["O", 0.7358, 0.9929, 0.8564], ["Zr", 0.7341, 0.7968, 0.8629], ["O", 0.1627, 0.9914, 0.7019], ["O", 0.7161, 0.4778, 0.7809], ["O", 0.0218, 0.6982, 0.7825], ["Zr", 0.3304, 0.3967, 0.7427], ["O", 0.0389, 0.1697, 0.9115], ["Zr", 0.8592, 0.0195, 0.9344], ["O", 0.7661, 0.7499, 0.7861], ["O", 0.2082, 0.4802, 0.844], ["O", 0.9895, 0.4123, 0.9074], ["O", 0.6814, 0.2838, 0.8341], ["Zr", 0.8187, 0.307, 0.6828], ["O", 0.9551, 0.2617, 0.8268], ["O", 0.4391, 0.3482, 0.7729], ["O", 0.3241, 0.6592, 0.6535], ["O", 0.3923, 0.9804, 0.8952], ["O", 0.8195, 0.6385, 0.8452], ["O", 0.1543, 0.3182, 0.7804], ["O", 0.3142, 0.659, 0.9621], ["O", 0.8072, 0.8534, 0.9057], ["O", 0.6763, 0.3287, 0.9632], ["Zr", 0.1103, 0.4512, 0.8039], ["Er", 0.7273, 0.1112, 0.8167], ["O", 0.8833, 0.9982, 0.7203], ["O", 0.5704, 0.8584, 0.7451], ["O", 0.5199, 0.7541, 0.8874], ["O", 0.686, 0.8425, 0.9616], ["O", 0.4736, 0.1333, 0.7111], ["Zr", 0.2502, 0.2472, 0.9264], ["O", 0.7844, 0.4514, 0.7121], ["O", 0.3882, 0.8486, 0.7065], ["Er", 0.2785, 0.0898, 0.8657], ["O", 0.0838, 0.9779, 0.7852], ["O", 0.3291, 0.1644, 0.9621], ["O", 0.3977, 0.3503, 0.7046], ["O", 0.0217, 0.0244, 0.6544], ["O", 0.1715, 0.8187, 0.6554], ["Er", 0.1517, 0.5909, 0.6877], ["O", 0.9819, 0.4831, 0.6543], ["O", 0.3875, 0.3005, 0.8891], ["O", 0.9496, 0.3942, 0.7685], ["O", 0.702, 0.3528, 0.8996], ["Zr", 0.5497, 0.044, 0.7379], ["Zr", 0.5403, 0.2675, 0.7998], ["Zr", 0.6761, 0.4392, 0.8639], ["Zr", 0.0414, 0.113, 0.8085], ["O", 0.3165, 0.5672, 0.717], ["Zr", 0.5601, 0.9514, 0.8827], ["O", 0.7253, 0.0963, 0.9115], ["O", 0.5154, 0.4092, 0.8319], ["O", 0.67, 0.3382, 0.6549], ["Er", 0.5089, 0.7326, 0.6827], ["O", 0.1702, 0.3403, 0.963], ["O", 0.1995, 0.0485, 0.9117], ["O", 0.8254, 0.6581, 0.9622], ["O", 0.5046, 0.5325, 0.6539], ["Er", 0.4101, 0.5133, 0.8676], ["O", 0.913, 0.9271, 0.834], ["O", 0.2541, 0.4381, 0.9054], ["O", 0.3466, 0.9134, 0.7648], ["O", 0.8578, 0.0726, 0.7791], ["O", 0.8373, 0.1684, 0.9639], ["Zr", 0.7968, 0.3032, 0.9324], ["O", 0.6107, 0.1447, 0.7784], ["Zr", 0.9608, 0.7811, 0.8152], ["O", 0.4421, 0.5924, 0.7681], ["O", 0.3674, 0.0967, 0.818], ["Zr", 0.5777, 0.5693, 0.7969], ["Er", 0.1282, 0.8801, 0.7458], ["O", 0.6609, 0.6924, 0.709], ["Zr", 0.7551, 0.8338, 0.746], ["O", 0.487, 0.4935, 0.9614], ["Er", 0.0496, 0.3004, 0.8731], ["Zr", 0.3175, 0.8824, 0.8123], ["Zr", 0.3394, 0.7139, 0.7499], ["Er", 0.6235, 0.479, 0.6856], ["O", 0.8274, 0.1734, 0.6533], ["O", 0.565, 0.6754, 0.8329], ["O", 0.8199, 0.6576, 0.6555], ["Zr", 0.3191, 0.9858, 0.9381], ["O", 0.9054, 0.7526, 0.7321], ["O", 0.1538, 0.1841, 0.8465], ["O", 0.333, 0.1561, 0.654], ["O", 0.4991, 0.9973, 0.6528], ["O", 0.4917, 0.9411, 0.8359], ["Er", 0.665, 0.6529, 0.9352], ["Zr", 0.1609, 0.4975, 0.9384], ["O", 0.1379, 0.2349, 0.7249], ["O", 0.9872, 0.4742, 0.9635], ["Zr", 0.3445, 0.9858, 0.6798], ["O", 0.7514, 0.1592, 0.7198], ["O", 0.1693, 0.8304, 0.9625], ["Zr", 0.1977, 0.1954, 0.6829], ["O", 0.1277, 0.6723, 0.7317], ["O", 0.1515, 0.8487, 0.8387], ["O", 0.4885, 0.0074, 0.9623], ["O", 0.0029, 0.3745, 0.7071], ["Er", 0.8955, 0.845, 0.6847], ["O", 0.6287, 0.5804, 0.8868], ["Zr", 0.8862, 0.5379, 0.7521], ["O", 0.176, 0.3267, 0.6541], ["O", 0.6931, 0.8442, 0.6543], ["O", 0.2558, 0.6664, 0.7935], ["Zr", 0.9466, 0.2146, 0.7406]]}, "definitions": "The barrier for holes is the channel's valence edge less the insulator's, and that for electrons is the insulator's conduction edge less the channel's. By our own rule, the glass's valence edge passes over one filled level for every 20 anions, which in oxides usually puts it 0.2 to 0.7 eV under the highest, and with nitrogen can put it further. Its conduction edge passes over up to as many empty levels that are spread over fewer than ten atoms.", "run_times": ["r²SCAN and HSE06 on the channel's crystal in our DFT code (8 atoms): 8 s on 16 vCPUs (Intel Xeon).", "melt, quench and vibrations of the glass with PET-MAD, 6 runs (97 atoms): 1,962 to 2,021 s each on 4 vCPUs (AMD EPYC).", "r²SCAN relaxation of the glass in our DFT code, 6 runs (97 atoms): 93 to 653 s each on 16 vCPUs (AMD EPYC, Intel Xeon).", "levels of the glass in our DFT code, once with HSE06 and twice with dielectric-dependent PBE0, 6 runs (97 atoms): 244 to 417 s each on 16 vCPUs (AMD EPYC, Intel Xeon).", "melt and quench of the insulator on the channel with PET-MAD, 10 runs (274 atoms): 633 to 9,001 s each on 16 vCPUs (AMD EPYC, Intel Xeon).", "r²SCAN relaxation of the stack in our DFT code, 10 runs (370 atoms): 206 to 594 s each on 16 vCPUs (AMD EPYC, Intel Xeon)."]}